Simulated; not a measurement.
{"formula": "FeOCl", "space_group": "Pmmn", "property": "relaxed structure and ground state", "method": {"name": "r²SCAN", "program": "ABINIT 10.8.3", "in_general": "The crystal is relaxed with density functional theory in ABINIT, a plane-wave PAW code, using r²SCAN, a meta-GGA functional, with spin. DFT starts from a learned potential's guess (PET-MAD or PET-OMat) where that lies near the starting structure, and from the starting structure too where the guess goes far. A few collinear magnetic orders are tried wherever a moment survives, and the relaxation keeps the starting symmetry unless such an order lowers it. All this is at 0 K, for perfectly ordered crystals, without zero-point energy, spin–orbit coupling, a Hubbard U or long-range dispersion forces. ABINIT's PAW files are the JTH set, which was made with PBE.", "caveats": ["With this program's PAW files, the formation energies of some oxides, nitrides and fluorides lay 0.04 to 0.07 eV per atom from another program's in tests."]}, "values": {"volume_Å3_per_atom": 16.96, "density_g_per_cm3": 3.5, "formation_energy_eV_per_atom": -1.418, "band_gap_eV": 1.32, "least_direct_gap_eV": 1.42, "magnetic_order": "antiferromagnetic", "net_spin_moment_μB_per_formula_unit": 0.0, "largest_atomic_spin_moment_μB": 3.73}, "structure": {"origin_choice": 2, "cell": {"a": 3.325, "b": 3.742, "c": 8.178}, "sites": [["Fe", "2a", 0.25, 0.25, 0.1117], ["O", "2b", 0.25, 0.75, 0.046], ["Cl", "2b", 0.25, 0.75, 0.6816]], "relaxed_in": "r²SCAN", "starting_structure": "a measured one from the Crystallography Open Database", "before_relaxation": {"space_group": "Pmmn", "origin_choice": 2, "cell": {"a": 3.302, "b": 3.78, "c": 7.917}, "sites": [["Fe", "2a", 0.25, 0.25, 0.1157], ["O", "2b", 0.25, 0.75, 0.0483], ["Cl", "2b", 0.25, 0.75, 0.67]]}}, "measured": ["Measured at an unlisted temperature: a = 3.302 Å, b = 3.780 Å and c = 7.917 Å (Lind, Acta Crystallographica B 26, 1058, 1970; COD 2106381). The relaxed volume is 3.0% larger. In the measured cell, the relaxed fractional coordinates put every atom within 0.10 Å of its measured place."], "notes_on_the_results": {"notes": ["Relaxed FeOCl: space group Pmmn, 6 atoms in the primitive cell, 16.96 Å³ per atom, 3.50 g/cm³", "Neighbours: Fe has 4 O (2 at 1.95 and 2 at 2.10 Å) and 2 Cl at 2.37 Å [FeO₄Cl₂ octahedron, angles 80 to 104°]. O has 4 Fe (2 at 1.95 and 2 at 2.10 Å). Cl has 2 Fe at 2.37 Å (89° apart). The shortest Fe–Fe distance is 3.10 Å.", "The strongest bonds, judged by their lengths, form layers, and the shortest contact between those is Cl–Cl at 3.88 Å.", "Formation energy: −1.418 eV per atom, from ferromagnetic bcc Fe (space group Im-3m), O₂ molecules and Cl₂ molecules.", "Magnetism: antiferromagnetic, with no net moment. Spins are opposed in half of the Fe–Fe pairs at 3.10 Å and in all at 3.33 Å. The spins form alternating (110) layers, 2.5 Å apart. The pairs that O bridges at over 140° are Fe–O–Fe at 3.74 Å (148°), all opposed. The moments within atomic spheres, whose radii are about 0.4 of each atom's shortest bond and so grow with it, are Fe ±3.73 μB.", "This is the lowest state found from nine collinear starts. On the structure relaxed from parallel spins, rougher runs with fewer k-points give the states these energies in meV per Fe, by the share of Fe–Fe pairs that are opposed: this order (half at 3.10 Å, all at 3.29 Å, all at 3.85 Å and half at 6.84 Å), −163; half at 3.10 Å, none at 3.29 Å, all at 3.85 Å and half at 6.84 Å, −156; 1/4 at 3.10 Å, half at 3.29 Å, half at 3.85 Å and 3/4 at 6.84 Å, −86; half at 3.10 Å, all at 3.29 Å, none at 3.85 Å and half at 6.84 Å, −38; parallel, 0. With each relaxed and with the full k-points, this state lies 176 meV per Fe below parallel spins. The list leaves out further states, from −29 up.", "This order strains the crystal by up to 0.6%, which is averaged out in the structure above.", "Band gap (r²SCAN): 1.32 eV, indirect. The least direct gap is 1.42 eV. That is in the zone of the magnetic cell, which is twice as large as the crystal's primitive cell and folds its bands."]}, "run_times": {"this_calculation": ["ABINIT, r²SCAN single point, 15 runs: from 85 s (6 atoms, 80 k-points, light settings) to 5.5 h (24 atoms, 32 k-points, spin-polarised, light settings) on 16 vCPUs, summing to 6.7 h.", "The learned potential PET-OMat, finite-difference Hessian to precondition DFT's relaxation, 6 runs: from 7 s (6 atoms) to 13 s (12 atoms) on 4 vCPUs (AMD EPYC), summing to 55 s.", "ABINIT, r²SCAN relaxation, 6 runs (spin-polarised): from 12 min (6 atoms, 192 k-points, 3 steps) to 60 min (12 atoms, 96 k-points, 6 steps) on 16 vCPUs, summing to 3.9 h.", "ABINIT, r²SCAN single point with band energies (12 atoms, 96 k-points, bands at 189 k-points, spin-polarised): 30 min on 16 vCPUs (AMD EPYC).", "Together these used 178 vCPU-hours."]}}